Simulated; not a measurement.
{"formula": "Zn4Ga", "space_group": "C2/m", "property": "electric field gradients and quadrupole couplings", "method": {"name": "r²SCAN", "program": "dft", "known_error": "In our tests on 74 crystals, 83 quadrupole couplings of various elements lay typically 10% from the measured ones, and within 25% four times in five, though small ones can be far off."}, "notes": ["The gradients are for atoms at rest. Vzz is the tensor's principal value of largest size. A coupling is the size of eQVzz/h, for the isotope's tabulated quadrupole moment Q (Stone, IAEA, INDC(NDS)-0833, 2021). A site's number counts its element's sites in the structure's order."], "caution": "Some of these results are doubtful; see the notes after them.", "structure": {"cell": {"a": 8.193, "b": 3.765, "c": 5.981, "beta": 123.69}, "sites": [["Zn", "4i", 0.193, 0, 0.7891], ["Zn", "4i", 0.3956, 0, 0.5925], ["Ga", "2a", 0, 0, 0]], "relaxed_in": "r²SCAN", "starting_structure": "a calculated one from the Alexandria database"}, "values": {"sites": {"Zn1": {"Vzz_1e21_V_per_m2": -5.4, "asymmetry": 0.37, "isotope": "67Zn", "quadrupole_coupling_size_MHz": 15.9, "highest_NQR_line_MHz": 4.66}, "Zn2": {"Vzz_1e21_V_per_m2": -5.81, "asymmetry": 0.4, "isotope": "67Zn", "quadrupole_coupling_size_MHz": 17.1, "highest_NQR_line_MHz": 4.99}, "Ga": {"Vzz_1e21_V_per_m2": -9.36, "asymmetry": 0.39, "Vzz_axis": "towards a neighbouring Zn", "isotope": "69Ga", "quadrupole_coupling_size_MHz": 38.7, "highest_NQR_line_MHz": 19.8}}}, "ground_state": {"method": "r²SCAN", "program": "dft", "energy_above_hull_meV_per_atom": 47, "magnetic_order": "none"}, "notes_on_the_results": {"notes": ["By Löwdin's projections, Ga's p orbital along the axis of Vzz holds 1.25 electrons, and the two across it 1.05 each on average. These counts move charge from anions to cations, so they compare only between sites with like neighbours, and to about 0.03 electron. In our tests such counts followed large changes of a gradient, but not always those of about 10%.", "At Zn1 and Zn2, a coarser mesh of k-points may change the gradient by up to a quarter, or by 0.04 × 10²¹ V/m² where it is small."]}, "run_times": {"this_property": ["r²SCAN single point with electric field gradients, 2 runs (5 atoms): 15 s (2,673 k-points) and 29 s (5,040 k-points) on 16 vCPUs (AMD EPYC).", "r²SCAN single point (5 atoms, 1,080 k-points): 29 s on 4 vCPUs (AMD EPYC).", "Together these used 14 vCPU-minutes."]}}